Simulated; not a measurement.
{"formula": "Al(OH)2Cl·2H2O", "space_group": "C2/c", "property": "band gap", "method": {"name": "HSE06, without phonons or spin–orbit coupling, but for the values that name the coupling", "program": "dft"}, "notes": ["Coordinates of k are in the reciprocal axes of the conventional cell."], "values": {"band_gap_eV": 7.06, "gap_type": "indirect, but nearly direct", "valence_top_at": "zone-boundary point k = (0.5, 0.5, 0)", "conduction_bottom_at": "Γ", "least_direct_gap_eV": 7.09, "least_direct_gap_at": "Γ", "band_gap_with_spin_orbit_eV": 7.06}, "structure": {"cell": {"a": 8.731, "b": 13.145, "c": 5.123, "beta": 124.44}, "sites": [["Al", "4e", 0, 0.0506, 0.25], ["O", "8f", 0.1399, 0.0399, 0.6851], ["O", "8f", 0.1503, 0.1643, 0.2704], ["H", "8f", 0.0905, 0.2166, 0.1055], ["H", "8f", 0.232, 0.3498, 0.704], ["H", "8f", 0.2492, 0.0769, 0.8428], ["Cl", "4e", 0, 0.6647, 0.25]], "relaxed_in": "r²SCAN+rVV10", "starting_structure": "a calculated one from the Alexandria database"}, "ground_state": {"method": "r²SCAN+rVV10", "program": "dft", "energy_above_hull_meV_per_atom": 8, "band_gap_eV": 5.79, "magnetic_order": "none"}, "notes_on_the_results": {"notes": ["Spin–orbit coupling doesn't change the gap in r²SCAN on this structure, and so is taken not to change HSE06's."], "on_the_method": {"known_error": "In our tests on 19 crystals other than halides to which it gave over 6 eV, HSE06 missed the measured gap, mostly an edge of absorption, by 0.65 eV on average, and was usually too narrow."}}, "run_times": {"this_property": ["HSE06 single point with band energies (24 atoms, 36 k-points, bands at 4 k-points): 27 s on 16 vCPUs (Intel Xeon).", "r²SCAN single point (24 atoms, 45 k-points): 12 s on 4 vCPUs (Intel Xeon).", "r²SCAN single point (24 atoms, 160 k-points): 12 s on 16 vCPUs (Intel Xeon).", "r²SCAN single point with band energies (24 atoms, 45 k-points, bands at 97 k-points): 8 s on 16 vCPUs (Intel Xeon).", "r²SCAN single point with band energies (24 atoms, 45 k-points, bands at 12 k-points): 27 s on 4 vCPUs (Intel Xeon).", "r²SCAN+SOC single point with band energies (24 atoms, 45 k-points, with a search for the band edges over many further k-points): 11 s on 16 vCPUs (Intel Xeon).", "Together these used 18 vCPU-minutes.", "Of these, the runs added for a study of the band edges with spin–orbit coupling (methods run: r²SCAN, r²SCAN+SOC) used 11 vCPU-minutes.", "A calculation may also rest on runs that weren't added for it."]}}